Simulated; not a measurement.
{"formula": "Ag2TeS3", "space_group": "Cc", "property": "surface energy and band edges", "of": {"face": "(1 1 -2)", "terminations": ["Ag, with S (out of AgS) at 0.56 Å and Te at 1.13 Å beneath it as cut", "Ag (out of AgS), with S at 0.24 Å and Ag at 0.88 Å beneath it as cut"]}, "method": {"name": "r²SCAN on a slab", "program": "dft"}, "notes": ["The cut isn't flat, but goes round some atoms.", "The cut breaks 9.2 Ag–S (2.55 to 2.80 Å) bonds per nm², for the two new faces together.", "The slab's two sides differ, so its energy and stress are their means, and any pair of numbers is in the order of the terminations.", "The slab is bare and stoichiometric. A learned potential (PET-OMat) chose its cut.", "The values leave out spin–orbit coupling.", "The remaining notes are on the crystal's structure and ground state.", "r²SCAN puts Cu's and Ag's filled d levels too high, so such a compound's gap is typically 0.6 to 1.1 eV too narrow, and can close."], "caution": "Some of these results are doubtful; see the notes after them.", "structure": {"cell": {"a": 6.832, "b": 11.562, "c": 7.987, "beta": 115.79}, "sites": [["Ag", "4a", 0, 0.0499, 0], ["Ag", "4a", 0.004, 0.2808, 0.455], ["Te", "4a", 0.0149, 0.3954, 0.9857], ["S", "4a", 0.2308, 0.2287, 0.1007], ["S", "4a", 0.2598, 0.4601, 0.6801], ["S", "4a", 0.281, 0.128, 0.6375]], "relaxed_in": "r²SCAN", "starting_structure": "a measured one from the Crystallography Open Database", "slab": {"atoms": 60, "thickness_A": 18.6, "surface_cell": {"a": 6.71, "b": 11.45, "gamma": 97.7}}}, "values": {"mean_surface_energy_J_per_m2": null, "ionisation_energy_eV": null, "electron_affinity_eV": null}, "ground_state": {"method": "r²SCAN", "program": "dft", "energy_above_hull_meV_per_atom": 0, "magnetic_order": "none"}, "notes_on_the_results": {"notes": ["As cut, the slab has an electric field inside, from a polar cut or from charge that passes between its sides, and it wasn't relaxed. Another termination of this face needn't have one. Such a field tilts a slab's levels, and makes its energy depend on its thickness. So its figures are unreliable, and none is given as a value."], "on_the_method": {"known_error": "None applies, since it gives no value."}}, "run_times": {"this_property": ["The learned potential PET-OMat, first guess at the structure, which DFT may not use (12 atoms): 14 s on 4 vCPUs (AMD EPYC).", "The learned potential PET-OMat, screening and relaxations of candidate slabs, 5 runs (at most 128 atoms): from 69 s (1 face) to 4.9 min (14 faces) on 16 vCPUs (AMD EPYC), summing to 13 min.", "r²SCAN relaxation in a fixed cell, 4 runs (9 k-points, cell with vacuum): from 24 s (24 atoms, 7 steps) to 33 s (36 atoms, 7 steps) on 16 vCPUs (AMD EPYC), summing to 2.0 min.", "r²SCAN single point, 9 runs: from 16 s (12 atoms, 54 k-points) to 36 s (24 atoms, 9 k-points, cell with vacuum) on 4 vCPUs (AMD EPYC), summing to 3.6 min.", "r²SCAN single point, 19 runs: from 12 s (24 atoms, 24 k-points) to 8.3 min (120 atoms, 24 k-points, cell with vacuum) on 16 vCPUs (AMD EPYC), summing to 35 min.", "r²SCAN single point with band energies, 2 runs (36 atoms, 9 k-points, bands at 20 k-points, cell with vacuum): 40 to 42 s each on 16 vCPUs (AMD EPYC).", "r²SCAN single point with band energies, 2 runs (12 atoms, bands at 1 k-point): 11 s (3×3×3 k-mesh) and 14 s (36 k-points) on 4 vCPUs (AMD EPYC).", "HSE06 single point with band energies (12 atoms, 36 k-points, bands at 3 k-points): 38 s on 16 vCPUs (AMD EPYC).", "HSE06 single point, 2 runs (24 atoms, 4 k-points, cell with vacuum): 29 to 32 s each on 16 vCPUs (AMD EPYC).", "Together these used 14 vCPU-hours.", "These runs were for 10 cuts of its faces together."]}}